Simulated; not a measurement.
{"formula": "BaLa2ZnO5", "space_group": "I4/mcm", "property": "the electronic and static permittivities, Born charges and optical vibrations at Γ", "method": {"name": "the dielectric response, starting from the crystal as relaxed in r²SCAN0", "program": "our DFT code", "run_in": "r²SCAN0", "as_run": ["Our DFT code calculated the response to a field and the vibrations at Γ by perturbation theory in r²SCAN0, for the relaxed crystal. The force constants come from a coarser k-mesh than usual, and are corrected by the change that r²SCAN shows between the two."], "by_quantity": ["birefringence: r²SCAN0, of the electrons alone, at long wavelengths; in size", "refractive index: r²SCAN0, of the electrons alone, at long wavelengths"], "in_general": "Perturbation theory gives the electronic permittivity and, except in most magnets, the Born charges. Where it can't take the ground state's functional, another stands in. Harmonic vibrations give the ions' part. Against measurements, r²SCAN's electronic permittivity was typically 5% off (HSE06's 2%), at worst 31% high or 66% low, and the top frequency 3%. Across 120 crystals, r²SCAN's static permittivity was typically 4% off below 20, and 21% above. Our DFT code gives the electrons' response and force constants. A repeat uses VASP. Our own scripts take slopes where runs give only forces or Berry phases, impose symmetry and sum rules, find the modes, and apply Gonze and Lee's formulas."}, "notes": ["Our DFT code calculated the response to a field and the vibrations at Γ by perturbation theory in r²SCAN0, for the relaxed crystal. The force constants come from a coarser k-mesh than usual, and are corrected by the change that r²SCAN shows between the two."], "values": {"electronic_permittivity": 3.98, "static_permittivity": 27.9, "refractive_index": 1.995, "birefringence": 0.022, "lowest_optical_vibration_at_Γ_in_cm⁻¹": 68, "highest_vibration_at_Γ_without_the_longitudinal_shift_in_cm⁻¹": 645, "highest_vibration_at_Γ_with_the_longitudinal_shift_in_cm⁻¹": 652}, "structure": {"cell": {"a": 6.881, "c": 11.539}, "sites": [["Ba", "4a", 0, 0, 0.25], ["La", "8h", 0.1745, 0.6745, 0], ["Zn", "4b", 0, 0.5, 0.25], ["O", "4c", 0, 0, 0], ["O", "16l", 0.1447, 0.6447, 0.3663]], "relaxed_in": "r²SCAN0", "starting_structure": "a measured one from the Crystallography Open Database"}, "notes_on_the_results": {"notes": ["Electronic permittivity ε∞, with the ions held: 4.01 in the plane of a and b and 3.92 along c, with a mean of 3.98. Well below the gap and above the vibrations, the mean gives a refractive index of 1.995, and the birefringence is 0.022, with the lower index for a field along c.", "Born charges in e, as means over directions: Ba +2.67 (principal values +2.50, +2.50 and +3.00), La +4.07 (principal values +3.57, +4.11 and +4.52), Zn +2.02 (principal values +1.74, +1.74 and +2.57), O1 −2.68 (principal values −3.02, −3.02 and −2.01), O2 −2.53 (principal values −3.11, −2.26 and −2.22).", "Static permittivity, with the ions free and the cell held: 30.1 in the plane of a and b and 23.4 along c, with a mean of 27.9. Of the 23.9 that the ions add to the mean, 7.35 comes from the vibration at 140 cm⁻¹ (kinetic energy 46% La, 31% Zn and 22% O), 5.01 from that at 171 cm⁻¹ (55% La and 44% O) and 3.53 from that at 215 cm⁻¹ (48% O and 42% Zn). The lowest vibration that adds 0.1 or more is at 95 cm⁻¹ (70% Ba and 26% La), and adds 0.74. The polar vibrations' mean frequency, weighted by what each adds and taken over inverse squares, is 152 cm⁻¹.", "Optical vibrations at Γ, without the longitudinal shift, run from 68 to 645 cm⁻¹, and number 51. The lowest one's kinetic energy is 74% Ba and 25% La, and the highest one's 100% O. With the field that a long polar wave brings, the highest frequency in any direction is 652 cm⁻¹, and that vibration's kinetic energy is 87% O."]}, "run_times": {"this_calculation": ["Our DFT code, r²SCAN0 DFPT Γ-point phonons with their ground state (18 atoms, 16 k-points): 13 min on 16 vCPUs (AMD EPYC).", "Our DFT code, r²SCAN DFPT Γ-point phonons with their ground state, 2 runs (18 atoms): 12 s (16 k-points) and 40 s (32 k-points) on 16 vCPUs (AMD EPYC).", "Our DFT code, r²SCAN0 single point (18 atoms, 16 k-points): 12 s on 16 vCPUs (AMD EPYC).", "Our DFT code, r²SCAN0 DFPT permittivity and Born charges with their ground state (18 atoms, 16 k-points): 4.5 min on 16 vCPUs (AMD EPYC).", "Together these used 4.9 vCPU-hours."]}}